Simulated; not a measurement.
{"series": "decomposition of an adsorbed fragment, as the site changes (reaction: SiH₂CH₃* → SiH₂* + CH₃*; crystal: Si; face: (001)-2×1; cover of the other sites: none; other atom's group: H)", "what_changes": "the site", "about": "These values are gathered from the members' own records, and the series may have further members that aren't given here. A pair of members is compared in the methods that have both. The methods disagree on it if two put it in opposite orders, each by more than any stated margin, and it's otherwise too close to tell if one is within that margin. Signs are counted likewise. A percentage is null where the mean size is within the margin. Agreement between methods doesn't show that they're right.", "quantities": [{"quantity": "the reaction energy, in eV", "methods_and_checks": ["Plane-wave PAW DFT on slabs in the DFT code, with no zero-point terms. A learned potential proposed the structures, r²SCAN+rVV10 converged them, and any other method is a single point on those. This sort of step missed our check against measurements. Against a barrier that we estimated from the measured lifetime of SiH₃ on Si(001) and an assumed prefactor, with zero-point terms added and the lowest of our mechanisms, r²SCAN+rVV10 was 0.34 eV too low (36% of its size). On the same structures the error was 0.34 eV (37%) in HSE06-D3(BJ), 0.53 eV (56%) in rev-vdW-DF2, 0.40 eV (43%) in RPBE. RPBE has no dispersion term, so can put a state that dispersion binds, as it does a large adsorbed molecule, far too high. The methods' agreement is therefore also counted without it."], "members": [{"member": "at neighbouring atoms of two dimers in one row (Si–SiH₂CH₃ and Si–H)", "note": "Its own record lists a doubt. In one of its states a bare dimer is flat, and the methods disagree on what that costs.", "r²SCAN+rVV10": -0.93, "HSE06-D3(BJ)": -0.85, "rev-vdW-DF2": -0.69, "RPBE": -0.56}, {"member": "at the two atoms of one dimer (Si–SiH₂CH₃ and Si–H)", "note": "Its own record lists a doubt.", "r²SCAN+rVV10": -0.84, "HSE06-D3(BJ)": -0.79, "rev-vdW-DF2": -0.72, "RPBE": -0.68}], "agreement": {"margin": 0.03, "all methods but RPBE": {"on_each_member's_sign": {"agree": 2, "disagree": 0}, "on_each_pair's_order": {"agree": 0, "disagree": 0, "too_close_to_tell": 1}}, "all methods": {"on_each_member's_sign": {"agree": 2, "disagree": 0}, "on_each_pair's_order": {"agree": 0, "disagree": 1}}, "HSE06-D3(BJ) against r²SCAN+rVV10": {"on_each_member's_sign": {"agree": 2, "disagree": 0}, "on_each_pair's_order": {"agree": 1, "disagree": 0}, "mean_difference": 0.065, "mean_absolute_difference_as_percent_of_the_mean_size": 7.3, "mean_absolute_difference_in_changes_between_members_as_percent_of_their_mean_size": 33.3}, "rev-vdW-DF2 against r²SCAN+rVV10": {"on_each_member's_sign": {"agree": 2, "disagree": 0}, "on_each_pair's_order": {"agree": 0, "disagree": 0, "too_close_to_tell": 1}, "mean_difference": 0.18, "mean_absolute_difference_as_percent_of_the_mean_size": 20.3, "mean_absolute_difference_in_changes_between_members_as_percent_of_their_mean_size": 133.3}, "RPBE against r²SCAN+rVV10": {"on_each_member's_sign": {"agree": 2, "disagree": 0}, "on_each_pair's_order": {"agree": 0, "disagree": 1}, "mean_difference": 0.265, "mean_absolute_difference_as_percent_of_the_mean_size": 29.9, "mean_absolute_difference_in_changes_between_members_as_percent_of_their_mean_size": 233.3}}}]}